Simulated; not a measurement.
{"formula": "BaZrS3", "space_group": "Pnma", "property": "point defect", "of": {"defect": "Ba on Zr's site"}, "method": {"name": "HSE06 supercell at one k-point, with the atoms held where r²SCAN+rVV10 left them after a search in PBEsol, and corrected for its size", "program": "VASP 6.6.1, with our DFT code for the band gap and the permittivities, and pydefect 0.10.1 for the correction", "known_error": "This sort of defect wasn't checked systematically, but donors' levels deeper than 0.1 eV were 0.3 eV from measured ones on average, and anion vacancies' 0.5 eV."}, "notes": ["Charges from 0 to −2 were calculated, in a supercell of 60 atoms whose images lie 10.0 Å apart. There, at one mean-value k-point, away from Γ, VASP relaxed eleven defect structures with PBEsol, and then, with r²SCAN+rVV10, the best at each charge that the defect held. A relaxation stops, often at its first step in the second functional, once it is predicted to gain under 4 meV more in the first or 8 meV in the second, and that gain is counted. One that runs out of steps may have up to 50 meV left. The size correction (after Kumagai and Oba) uses a static permittivity of 59 to 66 by axis.", "This Ba has no valence electron left to give once the defect's charge is −2, so at 0 the further holes are on the host's atoms. Only the nearest neighbours are listed, so longer bonds may be left out.", "The remaining notes are on the crystal's structure and ground state.", "The gap in r²SCAN+rVV10 is typically 20 to 30% too narrow, by our tests."], "structure": {"cell": {"a": 7.098, "b": 9.993, "c": 7.011}, "sites": [["Ba", "4c", 0.0467, 0.25, 0.4902], ["Zr", "4a", 0, 0, 0], ["S", "4c", 0.4951, 0.25, 0.5633], ["S", "8d", 0.2105, 0.533, 0.7105]], "relaxed_in": "r²SCAN+rVV10", "starting_structure": "a calculated one from the Materials Project"}, "values": {"host_band_gap_eV": 1.81, "stable_charges": [0, -2], "further_charges_may_be_stable": true, "transition_levels": [{"charges": "0/-2", "above_valence_band_eV": 1.38, "below_conduction_band_eV": 0.42}]}, "ground_state": {"method": "r²SCAN+rVV10", "program": "our DFT code", "energy_above_hull_meV_per_atom": 0, "magnetic_order": "none"}, "notes_on_the_results": {"notes": ["VASP then ran HSE06 on four of the defect's structures and on the perfect cell, with the atoms held. Those are the states that were stable in r²SCAN or might become so, and the hybrid hasn't tested any other charge. The valence-band top is the perfect cell's highest level, moved by r²SCAN's step from its k-point to the true top, and the gap of 1.8 eV is HSE06's by our DFT code.", "As the Fermi level rises through the gap, the defect's charge goes from 0 to −2. (0/−2) lies 1.38 eV above the valence-band top and 0.42 eV below the conduction-band bottom. It takes more than one electron at once (negative U), and there the charge −1 lies 0.50 eV higher. No positive state was found to be stable in the gap.", "Counting from the valence-band top, the study from r²SCAN+rVV10's energies, in the same gap, has (0/−2) at 1.35 eV.", "At a charge of −2, it has 6 S at 2.84 to 2.89 Å, where Zr had 6 S at 2.54 Å. At a charge of 0, it has 6 S at 2.85 to 3.26 Å, where Zr had 6 S at 2.54 Å, and lies 0.8 Å off the site, and one S atom has moved 1.5 Å away from the defect's site, and two S have formed a bond of 2.06 Å.", "No run was made at a positive charge, since the search stops where PBEsol shows no level of the defect's own for more holes, so such a state isn't ruled out."]}, "run_times": {"this_property": ["Our DFT code, r²SCAN single point, 2 runs (20 atoms): 14 s (24 k-points) and 29 s (90 k-points) on 4 vCPUs (Intel Xeon 6975P-C).", "Our DFT code, r²SCAN single point with band energies, 4 runs (20 atoms): from 12 s (32 k-points, bands at 4 k-points) to 36 s (24 k-points, bands at 57 k-points) on 4 vCPUs, summing to 1.8 min.", "Our DFT code, HSE06 single point with band energies (20 atoms, 32 k-points, bands at 4 k-points): 2.2 min on 32 vCPUs (AMD EPYC).", "Our DFT code, r²SCAN DFPT Γ-point phonons, permittivity and Born charges with their ground state (20 atoms, 72 k-points, further k-points of its own for the field's response): 2.7 min on 16 vCPUs (AMD EPYC).", "pydefect, finite-size charge corrections, 27 runs: 2 to 7 s each on 4 vCPUs (AMD EPYC), summing to 1.8 min.", "Its runs, timed or not, include those on the perfect crystal, and the semilocal search for the defect's structures."]}}